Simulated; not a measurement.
{"formula": "Fe3Co3Ge2", "space_group": "Pmmm", "property": "electric field gradients and quadrupole couplings", "method": {"name": "r²SCAN", "program": "dft", "known_error": "In our tests on 74 crystals, none a known magnet or with a U, 83 quadrupole couplings lay typically 10% from the measured ones, but small ones can be far off, and in four salts with nearly degenerate d orbitals Fe's Mössbauer splittings were mostly 1.6 to 3 times too large."}, "notes": ["The gradients are for atoms at rest. Vzz is the tensor's principal value of largest size. A coupling is the size of eQVzz/h, for the isotope's tabulated quadrupole moment Q (Stone, IAEA, INDC(NDS)-0833, 2021). A site's number counts its element's sites in the structure's order.", "The gradients are those of the magnetic state, whose order, uneven filling of the orbitals or slight distortion can give a site a gradient or an asymmetry that the structure's symmetry forbids. Where it makes a site's atoms differ, the largest is given. An NQR line leaves out the hyperfine field of that order, which would split it.", "The remaining notes are on the crystal's structure and ground state.", "r²SCAN puts the magnetic metals Cr, Fe and Co too low in energy beside many of their compounds, so one that has been made can seem unstable, most of all where that element is among its competing phases.", "r²SCAN can give a metal moments that are too large, or that the real one lacks, and can choose the wrong order."], "caution": "Some of these results are doubtful; see the notes after them.", "structure": {"cell": {"a": 3.969, "b": 3.965, "c": 5.902}, "sites": [["Fe", "1a", 0, 0, 0], ["Fe", "2s", 0.5, 0, 0.2497], ["Co", "1c", 0, 0, 0.5], ["Co", "1f", 0.5, 0.5, 0], ["Co", "1h", 0.5, 0.5, 0.5], ["Ge", "2r", 0, 0.5, 0.2511]], "relaxed_in": "r²SCAN", "starting_structure": "a calculated one from the Alexandria database"}, "values": {"sites": {"Fe1": {"Vzz_1e21_V_per_m2": -2.54, "asymmetry": 0.2}, "Fe2": {"Vzz_1e21_V_per_m2": -4.13, "asymmetry": 0.44}, "Co1": {"Vzz_1e21_V_per_m2": 2.54, "asymmetry": 0.8, "Vzz_axis": "along c", "isotope": "59Co", "quadrupole_coupling_size_MHz": 25.8, "highest_NQR_line_MHz": 5.15}, "Co2": {"Vzz_1e21_V_per_m2": 3.19, "asymmetry": 0.2, "Vzz_axis": "along c", "isotope": "59Co", "quadrupole_coupling_size_MHz": 32.4, "highest_NQR_line_MHz": 6.92}, "Co3": {"Vzz_1e21_V_per_m2": 3.41, "asymmetry": 0.69, "Vzz_axis": "along c", "isotope": "59Co", "quadrupole_coupling_size_MHz": 34.7, "highest_NQR_line_MHz": 7.05}, "Ge": {"Vzz_1e21_V_per_m2": 4.32, "asymmetry": 0.46, "isotope": "73Ge", "quadrupole_coupling_size_MHz": 20.5, "highest_NQR_line_MHz": 3.36}}}, "ground_state": {"method": "r²SCAN", "program": "dft", "energy_above_hull_meV_per_atom": 70, "magnetic_order": "ferromagnetic"}, "notes_on_the_results": {"notes": ["By Löwdin's projections, Co1's d orbitals hold 7.92 electrons, and dxy + dx²−y² − (dxz + dyz)/2 − dz² is +0.05, with z along the axis of Vzz; Co2's d orbitals hold 7.91 electrons, and dxy + dx²−y² − (dxz + dyz)/2 − dz² is +0.04, with z along the axis of Vzz; Co3's d orbitals hold 7.93 electrons, and dxy + dx²−y² − (dxz + dyz)/2 − dz² is +0.07, with z along the axis of Vzz. These counts move charge from anions to cations, so they compare only between sites with like neighbours, and to about 0.03 electron. A positive imbalance makes Vzz more positive, but uneven p orbitals, which aren't counted, often outweigh it.", "At Fe1, Fe2 and Ge, a coarser mesh of k-points may change the gradient by up to a quarter, or by 0.04 × 10²¹ V/m² where it is small.", "Where the asymmetry is near 1, Vzz's sign and axis say little."]}, "run_times": {"this_property": ["r²SCAN single point with electric field gradients, 2 runs (8 atoms, spin-polarised): 64 s (2,016 k-points) and 91 s (4,200 k-points) on 16 vCPUs (AMD EPYC).", "r²SCAN single point (8 atoms, 972 k-points, spin-polarised): 42 s on 16 vCPUs (AMD EPYC).", "Together these used 53 vCPU-minutes."]}}